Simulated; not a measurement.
{"formula": "TaCr2Si6", "space_group": "C222", "property": "magnetic moments under pressure", "method": {"name": "r²SCAN, from cells of slightly less and more volume with the shape and atoms relaxed, at 0 K", "program": "dft", "known_error": "In our tests of r²SCAN on three strongly magnetic metals, the net moment's fall with pressure was within 12% of the measured one in two of them, but three times too small in YFe₂, and in 29 crystals whose d ln m/d ln V was 1 or more, another meta-GGA found no magnetic order in half, and typically differed by a factor of two in the rest."}, "notes": ["The values leave out spin–orbit coupling.", "The remaining notes are on the crystal's structure and ground state.", "r²SCAN puts the magnetic metals Cr, Fe and Co too low in energy beside many of their compounds, so one that has been made can seem unstable, most of all where that element is among its competing phases.", "r²SCAN can give a metal moments that are too large, or that the real one lacks, and can choose the wrong order."], "caution": "The crystal's structure or ground state is in some doubt; see the notes after the results.", "structure": {"cell": {"a": 4.575, "b": 7.818, "c": 6.391}, "sites": [["Ta", "2a", 0, 0, 0], ["Cr", "4k", 0.25, 0.25, 0.6617], ["Si", "4g", 0, 0.3348, 0], ["Si", "8l", 0.2396, 0.4163, 0.3401]], "relaxed_in": "r²SCAN", "starting_structure": "a guess, made by putting other elements into a known structure and scaling its cell"}, "values": {"log_moment_slope_with_log_volume": 6.22, "hydrostatic_bulk_modulus_GPa": 188}, "ground_state": {"method": "r²SCAN", "program": "dft", "energy_above_hull_meV_per_atom": 89, "magnetic_order": "antiferromagnetic", "kind_of_order_is_decided_in_this_method": false}, "notes_on_the_results": {"notes": ["With 2% less and more volume (steps of 0.02 in ln V), and the shape and atoms relaxed, in the same magnetic order, the pressure changes by +3.94 and −3.56 GPa, which is a bulk modulus of 188 GPa. Each 1% of volume changes a by 0.37%, b by 0.34% and c by 0.28%.", "The integral of the spin density's size, which is 0.20 μB per atom, changes by −11.61% when squeezed and by +13.25% when stretched, so d ln m/d ln V is 6.22.", "The remaining notes are on the crystal's structure and ground state.", "The magnetic order is undecided, since the lowest states are too close to rank with confidence."]}, "run_times": {"this_property": ["r²SCAN relaxation in a fixed cell, 6 runs (18 atoms, 384 k-points, spin-polarised): from 55 s to 2.0 min (both of those: 4 steps) on 16 vCPUs, summing to 8.9 min."]}}